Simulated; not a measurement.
{"formula": "Bi3O5", "space_group": "P-1", "property": "surface energy and band edges", "of": {"face": "(0 0 1)", "termination": "half a plane of Bi, with O at 0.20 Å and O at 1.09 Å beneath it as cut"}, "method": {"name": "r²SCAN on a slab", "program": "dft"}, "notes": ["The cut leaves half of one plane on each side, and a face that ends in a whole plane can have very different values.", "The cut breaks 14.0 Bi–O (2.05 to 2.40 Å) bonds per nm², for the two new faces together.", "The slab is bare and stoichiometric. A learned potential (PET-OMat) chose its cut and starting positions, from which r²SCAN relaxed it, with its middle held.", "The values leave out spin–orbit coupling.", "The remaining notes are on the crystal's structure and ground state.", "The gap in r²SCAN is typically 20 to 30% too narrow, by our tests."], "caution": "Some of these results are doubtful; see the notes after them.", "values": {"surface_energy_J_per_m2": null, "ionisation_energy_eV": null, "electron_affinity_eV": null}, "structure": {"cell": {"a": 5.748, "b": 6.689, "c": 8.087, "alpha": 69.87, "beta": 89.49, "gamma": 67.78}, "sites": [["Bi", "1a", 0, 0, 0], ["Bi", "1b", 0, 0, 0.5], ["Bi", "2i", 0.2915, 0.4031, 0.1604], ["Bi", "2i", 0.3288, 0.3581, 0.6457], ["O", "2i", 0.0712, 0.3017, 0.9735], ["O", "2i", 0.096, 0.3402, 0.3839], ["O", "2i", 0.1451, -0.0024, 0.768], ["O", "2i", 0.3573, 0.7228, 0.1444], ["O", "2i", 0.3922, 0.6845, 0.5502]], "relaxed_in": "r²SCAN", "starting_structure": "a calculated one from the Alexandria database", "slab": {"atoms": 96, "thickness_A": 22.6, "surface_cell": {"a": 5.75, "b": 12.4, "gamma": 93.2}}}, "ground_state": {"method": "r²SCAN", "program": "dft", "energy_above_hull_meV_per_atom": 64, "magnetic_order": "none"}, "notes_on_the_results": {"notes": ["More than 3.5 Å below the face, neighbouring atoms move 0.7 Å against each other as the slab relaxes, so it may no longer be a piece of this crystal. So its figures are unreliable, and none is given as a value."], "on_the_method": {"known_error": "None applies, since it gives no value."}}, "run_times": {"this_property": ["The learned potential PET-OMat, first guess at the structure, which DFT may not use (16 atoms): 9 s on 4 vCPUs (AMD EPYC).", "The learned potential PET-OMat, screening and relaxations of candidate slabs, 3 runs (at most 128 atoms): from 2.2 min (1 face) to 9.1 min (18 faces) on 16 vCPUs, summing to 17 min.", "r²SCAN single point, 24 runs: from 12 s (32 atoms, 36 k-points) to 15 min (160 atoms, 35 k-points, cell with vacuum) on 16 vCPUs (AMD EPYC), summing to 53 min.", "r²SCAN single point, 4 runs: from 13 s (16 atoms, 54 k-points) to 25 s (32 atoms, 6 k-points, cell with vacuum) on 4 vCPUs (AMD EPYC), summing to 68 s.", "r²SCAN relaxation in a fixed cell, 9 runs (cell with vacuum): from 20 s (32 atoms, 6 k-points, 9 steps) to 8.8 min (80 atoms, 30 k-points, 13 steps) on 16 vCPUs (AMD EPYC), summing to 23 min.", "r²SCAN single point with band energies, 4 runs (cell with vacuum): from 54 s (48 atoms, 12 k-points, bands at 29 k-points) to 6.2 min (80 atoms, 63 k-points, bands at 20 k-points) on 16 vCPUs (AMD EPYC), summing to 14 min.", "r²SCAN single point with band energies, 2 runs (16 atoms, bands at 1 k-point): 11 s (36 k-points) and 14 s (48 k-points) on 4 vCPUs (AMD EPYC).", "HSE06 single point with band energies (16 atoms, 48 k-points, bands at 2 k-points): 28 s on 16 vCPUs (AMD EPYC).", "HSE06 single point, 2 runs (cell with vacuum): 46 s (32 atoms, 6 k-points) and 2.6 min (48 atoms, 9 k-points) on 16 vCPUs (AMD EPYC).", "Together these used 30 vCPU-hours.", "These runs were for 7 cuts of its faces together."]}}